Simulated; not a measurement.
{"property": "core-level binding energies and their shifts (XPS)", "surface": "bare MgO(100)", "species": "C4F6 (hexafluorobutadiene), after a reaction on the surface. It is split into C4F5 (bonded to the surface's Mg and O) and F (bonded to the surface's Mg). Within the adsorbate 1 C–F bond opened. Within the slab 4 Mg–O bonds opened.", "structure_from": "r²SCAN+rVV10 in our DFT code relaxed it, after a search with a learned potential. That search was for the whole adsorbate and met this product on the way, so other products may lie lower, and the barrier to it wasn't calculated. In that functional it lies at -2.98 eV from the clean slab and the free adsorbate.", "series": ["Core levels of the products of the adsorption of the fluorocarbons on bare MgO(100), changing the carbon frame", "Core levels of the products of the adsorption of C4F6 on bare oxides, changing the oxide"], "slab": "The slab was cut from the bulk crystal, with 3 planes, of which the lowest is held. Its back is bare and relaxed. Here its cell has 48 Mg, 48 O, 6 F and 4 C in all, on 1.41 nm², which makes 0.71 of the added species per nm².", "definition": "A binding energy is the energy that takes one electron out of that atom's core shell, with the other electrons relaxed and the nuclei held, as in the main line of an X-ray photoelectron spectrum (XPS). It counts from the clean face's vacuum level, with the substrate's own lines held where they are on the clean face, as spectra are aligned in practice. A measured spectrum counts from the sample's Fermi level, and so lies several eV lower, so it's the distances between the lines here, the substrate's included, that compare with one. A shift is this line less the other, so that a positive one is a higher binding energy. Its initial-state part is the change in the depth of the shell's Kohn–Sham level without a hole, and its final-state part is the rest, which is negative where the hole is better screened. Satellites, multiplets and vibrations are left out.", "method": "Plane-wave PAW DFT in VASP 6.6.1, in r²SCAN, HSE06 and PBEsol, all on that one structure, with a cutoff of 450 eV, real-space projectors, Gaussian smearing of 0.05 eV, the Γ point, and the Coulomb kernel cut off across the vacuum. The PAW files are Mg_GW, O, F and C. Each energy is the difference of two self-consistent total energies, with and without the hole (ΔSCF). The hole is spherical and has no spin, and the rest of the core is frozen. The runs have no spin. The electron leaves the slab. Our own classical correction turns the thin slab, with a hole in every cell, into a thick solid with one hole. It treats the hole as a charge in a layered dielectric (after Komsa and Pasquarello, Phys. Rev. Lett. 110, 095505, 2013), whose permittivity is the slab's own answer to a field in r²SCAN. With a hole the bands' fillings are held, with few or no empty bands, so VASP's warnings of too few bands and of their order are expected. The energy is minimised until a step gains under 3 meV, or for at most 16 steps (twice, if those still gain over 30), in PBEsol from the ground state's orbitals, and then in each other functional from the last one's. That aims at the state which grows out of the ground state, though where the hole pulls an empty level down, electrons can drift into it. Charges are Bader's, from critic2, and count the hole's own. They're only a rough guide to a shift, since a hole makes its atom's basin swell, and the border between two atoms of one element moves easily. So a species' gain of Bader electrons overstates what the hole draws from the slab, most of all where its atom is bonded to the surface. A bond here is a distance within about 0.4 Å of the sum of two covalent radii.", "scale": "The calculation gives only differences, so each functional is made to match one measured line of each element, which no shift depends on: F 1s at 694.31 eV in HF gas (as given by Beach, 1985); C 1s at 290.84 eV in CH4 gas (as given by Wang and Chong, 2025); Mg 2p3/2 at 49.5 eV from the Fermi level in magnesium (as given by the X-Ray Data Booklet), with HSE06 made to match r²SCAN on MgCp2 gas instead; O 1s at 539.9 eV in H2O gas (as given by Ozaki et al., 2016). ", "known_errors": "Our lab check was on OH, water and small molecules on oxides, half of them on TiO₂. r²SCAN missed 14 measured shifts between two lines of one element in one sample by 0.30 eV on average, or 11% of their mean size (HSE06 by 0.31 eV and PBEsol by 0.29 eV), and by 1.1 at most, and had the right sign in 14 of the 14 of 0.2 eV or more. It missed 4 distances between lines of unlike elements by 0.34 eV on average, or 0.16% (HSE06 by 0.26 eV and PBEsol by 0.53 eV), and by 0.5 at most. That met our own marks. It had no case like this one, with such a species on this sort of substrate, so these values' errors may be larger. The scale of Mg is set in a metallic crystal, and carries over to other materials less well. On such scales r²SCAN's binding energies of gases were off from measurements by -0.1 to +0.1 eV for Sn, -1.2 to -0.3 eV for Ti, -1.1 to -0.3 eV for Cr, +0.3 to +0.4 eV for Fe and +0.2 to +0.9 eV for Co (at most 0.3%), and no other element was tested. A distance between such a line and another element's has that error too, and shifts between like compounds should be surer. On the molecules by which we chose the PAW files, r²SCAN's shifts differed on average from those of all-electron PySCF, whose whole core relaxes, by 0.03 eV for F (3%; 8 molecules; 0.01 eV in the final-state part alone), 0.05 eV for C (1%; 10 molecules; 0.03 eV in the final-state part alone), 0.29 eV for Mg (12%; 4 molecules; 0.07 eV in the final-state part alone) and 0.03 eV for O (2%; 8 molecules; 0.05 eV in the final-state part alone). In tests on a few insulators and semiconductors, a line moved by 0.03 eV on average and 0.16 at most with the holes twice as far apart, at the same coverage (21 holes, in PBEsol); by 0.03 eV on average and 0.10 at most with a thicker slab (9 holes, in PBEsol); by 0.01 eV on average and 0.08 at most with a finer k-mesh (15 holes, in PBEsol); by 0.03 eV on average and 0.13 at most with a cutoff of 600 eV and exact projectors (9 holes, in r²SCAN). Between our thin slabs of one compound, the distance of the substrate's own lines from each other varies by up to about 0.4 eV (0.7 in SrTiO₃). No shift of a surface species from a free molecule was checked against measurements, and such a one also has the error of the face's vacuum level. The lines are for this coverage, and include the field of the species in the other cells. In three PBEsol tests outside metals, a quarter of the coverage moved a line by 0.14 to 0.37 eV, or 14 to 27% of the species' change to the vacuum level. A line also depends on its structure: bonds 0.02 Å shorter moved one molecule's Hf 4f by 0.22 eV.", "substrate": {"about": "Its own lines are of a hole on one atom near the clean slab's middle, which is only 2 Å under its outermost atoms, moved by their initial-state shifts to the mean of that element's atoms there.", "binding_energy_eV": {"Mg 2p3/2": {"r²SCAN": 53.14, "HSE06": 53.14, "PBEsol": 53.01}, "O 1s": {"r²SCAN": 533.87, "HSE06": 533.69, "PBEsol": 534.04}}, "electronic_permittivity_in_the_slab's_middle_in_r²SCAN": 3.1, "change_of_the_vacuum_level_from_the_clean_face's_in_r²SCAN_eV": 0.68}, "lines": [{"line": "F 1s", "atom": "F1", "which_is": "F, bonded to 5 Mg of the surface", "atoms_like_it_with_itself": 1, "bond_lengths_ang": {"surface Mg": [2.12, 2.2, 2.2, 2.24, 2.28]}, "height_over_the_clean_face's_outermost_heavy_atom_ang": -0.1, "binding_energy_eV": {"r²SCAN": 690.34, "HSE06": 690.1, "PBEsol": 690.25}, "shifts": [{"from": "free C4F6's F bonded to C (the mean of 4 such atoms, at 694.78 eV in r²SCAN)", "eV": {"r²SCAN": -4.43, "HSE06": -4.73, "PBEsol": -4.51}, "initial-state_part_in_r²SCAN_eV": -2.89, "final-state_part_in_r²SCAN_eV": -1.54}], "in_r²SCAN": {"bader_charge_without_and_with_the_hole_e": [-0.93, -0.1], "species'_gain_of_bader_electrons_with_the_hole": 0.13, "correction_for_the_hole's_images_already_included_eV": 1.98}}, {"line": "C 1s", "atom": "C2", "which_is": "C in C4F5, bonded to C and F, and to O of the surface", "atoms_like_it_with_itself": 1, "bond_lengths_ang": {"C": [1.37], "F": [1.37], "surface O": [1.23]}, "height_over_the_clean_face's_outermost_heavy_atom_ang": 2.7, "binding_energy_eV": {"r²SCAN": 293.14, "HSE06": 293.36, "PBEsol": 292.95}, "shifts": [{"from": "free C4F6's C bonded to 2 F and C", "eV": {"r²SCAN": -2.95, "HSE06": -2.91, "PBEsol": -3.01}, "initial-state_part_in_r²SCAN_eV": -2.19, "final-state_part_in_r²SCAN_eV": -0.76}], "in_r²SCAN": {"bader_charge_without_and_with_the_hole_e": [1.41, 0.26], "species'_gain_of_bader_electrons_with_the_hole": 0.85, "correction_for_the_hole's_images_already_included_eV": 2.31}}, {"line": "F 1s", "atom": "F3", "which_is": "F in C4F5, bonded to C, and to Mg of the surface", "atoms_like_it_with_itself": 2, "bond_lengths_ang": {"C": [1.42], "surface Mg": [2.11]}, "height_over_the_clean_face's_outermost_heavy_atom_ang": 2.1, "binding_energy_eV": {"r²SCAN": 691.43, "HSE06": 691.38, "PBEsol": 691.42}, "shifts": [{"from": "free C4F6's F bonded to C (the mean of 2 such atoms, at 693.71 eV in r²SCAN)", "eV": {"r²SCAN": -2.28, "HSE06": -2.39, "PBEsol": -2.28}, "initial-state_part_in_r²SCAN_eV": -0.99, "final-state_part_in_r²SCAN_eV": -1.29}], "in_r²SCAN": {"bader_charge_without_and_with_the_hole_e": [-0.7, 0.01], "species'_gain_of_bader_electrons_with_the_hole": 0.13, "range_of_the_like_atoms'_initial-state_shifts_from_this_one_eV": [0.0, 0.11], "correction_for_the_hole's_images_already_included_eV": 2.29}}, {"line": "F 1s", "atom": "F4", "which_is": "F in C4F5, bonded to C", "atoms_like_it_with_itself": 1, "bond_lengths_ang": {"C": [1.37]}, "height_over_the_clean_face's_outermost_heavy_atom_ang": 3.3, "binding_energy_eV": {"r²SCAN": 691.26, "HSE06": 691.24, "PBEsol": 691.21}, "shifts": [{"from": "free C4F6's F bonded to C (the mean of 4 such atoms, at 694.78 eV in r²SCAN)", "eV": {"r²SCAN": -3.51, "HSE06": -3.59, "PBEsol": -3.55}, "initial-state_part_in_r²SCAN_eV": -2.34, "final-state_part_in_r²SCAN_eV": -1.17}], "in_r²SCAN": {"bader_charge_without_and_with_the_hole_e": [-0.68, 0.05], "species'_gain_of_bader_electrons_with_the_hole": 0.21, "correction_for_the_hole's_images_already_included_eV": 2.36}}, {"line": "F 1s", "atom": "F5", "which_is": "F in C4F5, bonded to C", "atoms_like_it_with_itself": 2, "bond_lengths_ang": {"C": [1.31]}, "height_over_the_clean_face's_outermost_heavy_atom_ang": 5.5, "binding_energy_eV": {"r²SCAN": 693.19, "HSE06": 693.21, "PBEsol": 693.12}, "shifts": [{"from": "free C4F6's F bonded to C (the mean of 4 such atoms, at 694.78 eV in r²SCAN)", "eV": {"r²SCAN": -1.59, "HSE06": -1.62, "PBEsol": -1.64}, "initial-state_part_in_r²SCAN_eV": -0.88, "final-state_part_in_r²SCAN_eV": -0.71}], "in_r²SCAN": {"bader_charge_without_and_with_the_hole_e": [-0.65, 0.07], "species'_gain_of_bader_electrons_with_the_hole": 0.15, "correction_for_the_hole's_images_already_included_eV": 2.56}}, {"line": "C 1s", "atom": "C6", "which_is": "C in C4F5, bonded to 2 C and F", "atoms_like_it_with_itself": 1, "bond_lengths_ang": {"C": [1.37, 1.4], "F": [1.42]}, "height_over_the_clean_face's_outermost_heavy_atom_ang": 2.8, "binding_energy_eV": {"r²SCAN": 290.93, "HSE06": 290.98, "PBEsol": 290.91}, "shifts": [{"from": "free C4F6's C bonded to 2 C and F", "eV": {"r²SCAN": -3.24, "HSE06": -3.34, "PBEsol": -3.19}, "initial-state_part_in_r²SCAN_eV": -2.06, "final-state_part_in_r²SCAN_eV": -1.18}], "in_r²SCAN": {"bader_charge_without_and_with_the_hole_e": [0.58, -0.66], "species'_gain_of_bader_electrons_with_the_hole": 0.23, "correction_for_the_hole's_images_already_included_eV": 2.33}}, {"line": "C 1s", "atom": "C7", "which_is": "C in C4F5, bonded to 2 C and F", "atoms_like_it_with_itself": 1, "bond_lengths_ang": {"C": [1.33, 1.4], "F": [1.44]}, "height_over_the_clean_face's_outermost_heavy_atom_ang": 3.2, "binding_energy_eV": {"r²SCAN": 291.81, "HSE06": 292.02, "PBEsol": 291.7}, "shifts": [{"from": "free C4F6's C bonded to 2 C and F", "eV": {"r²SCAN": -2.35, "HSE06": -2.3, "PBEsol": -2.4}, "initial-state_part_in_r²SCAN_eV": -1.21, "final-state_part_in_r²SCAN_eV": -1.14}], "in_r²SCAN": {"bader_charge_without_and_with_the_hole_e": [0.65, -0.71], "species'_gain_of_bader_electrons_with_the_hole": 0.21, "correction_for_the_hole's_images_already_included_eV": 2.41}}, {"line": "C 1s", "atom": "C8", "which_is": "C in C4F5, bonded to 2 F and C", "atoms_like_it_with_itself": 1, "bond_lengths_ang": {"F": [1.31, 1.31], "C": [1.33]}, "height_over_the_clean_face's_outermost_heavy_atom_ang": 4.4, "doubt": "Its energy was slow to settle, probably as electrons drifted into a level that the hole pulls down. So every functional's value may include some or all of that transfer, and a measured line may be split, or lie higher. ", "binding_energy_eV": {"r²SCAN": 294.43, "HSE06": 294.6, "PBEsol": 294.25}, "shifts": [{"from": "free C4F6's C bonded to 2 F and C", "eV": {"r²SCAN": -1.67, "HSE06": -1.67, "PBEsol": -1.71}, "initial-state_part_in_r²SCAN_eV": -0.79, "final-state_part_in_r²SCAN_eV": -0.88}], "in_r²SCAN": {"bader_charge_without_and_with_the_hole_e": [1.07, 0.27], "species'_gain_of_bader_electrons_with_the_hole": 0.2, "correction_for_the_hole's_images_already_included_eV": 2.41}}, {"line": "Mg 2p3/2", "atom": "Mg9", "which_is": "surface Mg bonded to 4 O, and to 2 F of the species", "atoms_like_it_with_itself": 2, "bond_lengths_ang": {"O": [2.01, 2.09, 2.1, 2.14], "species F": [2.11, 2.24]}, "height_over_the_clean_face's_outermost_heavy_atom_ang": 0.0, "binding_energy_eV": {"r²SCAN": 54.2, "HSE06": 54.27, "PBEsol": 54.05}, "shifts": [{"from": "the substrate's own line", "eV": {"r²SCAN": 1.05, "HSE06": 1.12, "PBEsol": 1.05}, "initial-state_part_in_r²SCAN_eV": 0.76, "final-state_part_in_r²SCAN_eV": 0.29}], "in_r²SCAN": {"bader_charge_without_and_with_the_hole_e": [1.69, 2.31], "range_of_the_like_atoms'_initial-state_shifts_from_this_one_eV": [0.0, 0.07], "correction_for_the_hole's_images_already_included_eV": 1.97}}, {"line": "O 1s", "atom": "O10", "which_is": "surface O bonded to Mg, and to C of the species", "atoms_like_it_with_itself": 1, "bond_lengths_ang": {"Mg": [2.04], "species C": [1.23]}, "height_over_the_clean_face's_outermost_heavy_atom_ang": 2.2, "binding_energy_eV": {"r²SCAN": 536.21, "HSE06": 536.1, "PBEsol": 536.23}, "shifts": [{"from": "the substrate's own line", "eV": {"r²SCAN": 2.34, "HSE06": 2.41, "PBEsol": 2.19}, "initial-state_part_in_r²SCAN_eV": 1.75, "final-state_part_in_r²SCAN_eV": 0.59}], "in_r²SCAN": {"bader_charge_without_and_with_the_hole_e": [-1.29, -0.73], "correction_for_the_hole's_images_already_included_eV": 2.29}}, {"line": "Mg 2p3/2", "atom": "Mg11", "which_is": "surface Mg bonded to 5 O, and to F of the species", "atoms_like_it_with_itself": 2, "bond_lengths_ang": {"O": [2.06, 2.08, 2.08, 2.09, 2.09], "species F": [2.12]}, "height_over_the_clean_face's_outermost_heavy_atom_ang": -2.2, "binding_energy_eV": {"r²SCAN": 53.54, "HSE06": 53.56, "PBEsol": 53.38}, "shifts": [{"from": "the substrate's own line", "eV": {"r²SCAN": 0.4, "HSE06": 0.41, "PBEsol": 0.37}, "initial-state_part_in_r²SCAN_eV": 0.34, "final-state_part_in_r²SCAN_eV": 0.06}], "in_r²SCAN": {"bader_charge_without_and_with_the_hole_e": [1.67, 2.29], "range_of_the_like_atoms'_initial-state_shifts_from_this_one_eV": [0.0, 0.19], "correction_for_the_hole's_images_already_included_eV": 1.83}}, {"line": "Mg 2p3/2", "atom": "Mg12", "which_is": "surface Mg bonded to 4 O, and to F of the species", "atoms_like_it_with_itself": 1, "bond_lengths_ang": {"O": [2.01, 2.06, 2.06, 2.08], "species F": [2.2]}, "height_over_the_clean_face's_outermost_heavy_atom_ang": -0.1, "binding_energy_eV": {"r²SCAN": 54.33, "HSE06": 54.39, "PBEsol": 54.19}, "shifts": [{"from": "the substrate's own line", "eV": {"r²SCAN": 1.19, "HSE06": 1.25, "PBEsol": 1.19}, "initial-state_part_in_r²SCAN_eV": 0.91, "final-state_part_in_r²SCAN_eV": 0.28}], "in_r²SCAN": {"bader_charge_without_and_with_the_hole_e": [1.68, 2.27], "correction_for_the_hole's_images_already_included_eV": 1.94}}], "agreement_of_the_functionals": {"shifts_whose_sign_they_agree_on": 12, "shifts_whose_sign_they_disagree_on": 0, "their_mean_span": "0.11 eV, or 5% of the shifts' mean size"}, "clean_face's_top_atoms'_binding_energies_in_r²SCAN_eV": ["O bonded to 5 Mg, 0.0 Å deep: 533.71", "Mg bonded to 5 O, 0.0 Å deep: 53.87"], "structure": {"about": "In Å, with z along the outward normal. The atoms with lines are numbered, and the rest of the species and the slab's nearest atoms follow.", "cell_ang": [[11.866, 0.0, 0.0], [0.0, 11.866, 0.0], [0.0, 0.0, 20.0]], "atoms": ["F1 0.00 0.00 0.00", "C2 0.75 -0.50 2.77", "F3 -1.33 -1.39 2.19", "F4 1.44 0.52 3.39", "F5 -1.49 0.40 5.58", "C6 -0.61 -0.36 2.87", "C7 -1.36 0.74 3.28", "C8 -1.72 1.11 4.51", "Mg9 -1.56 -1.61 0.11", "O10 1.42 -1.37 2.22", "Mg11 0.01 -0.04 -2.12", "Mg12 1.58 1.53 0.01", "F -2.31 2.24 4.80", "F -1.78 1.68 2.28", "O 2.99 2.95 0.04", "O -2.99 -3.02 0.04", "Mg 1.58 -1.63 0.19", "O 0.01 -0.03 -4.18", "O 1.48 1.44 -2.05", "O 2.95 -0.01 0.03", "O -1.47 -1.50 -2.03", "O 1.48 -1.50 -2.03", "O 0.02 2.90 0.06", "O -1.46 1.44 -2.03", "O 0.00 -3.00 0.02", "O -2.94 -0.03 0.04", "Mg -1.57 1.54 0.11", "O -2.99 2.97 0.02", "Mg 2.98 2.94 -2.08", "Mg -1.48 -4.50 0.01", "Mg 4.47 1.45 0.02", "Mg 1.49 4.43 0.02", "Mg -4.46 -1.52 0.02", "Mg -1.48 -1.52 -4.14", "Mg 1.49 -1.52 -4.14", "Mg -1.48 1.45 -4.14", "Mg 1.49 1.45 -4.14", "Mg 2.96 -0.05 -2.05"]}, "run_times": ["the ground state of a slab in VASP, in PBEsol and then r²SCAN and then HSE06, with its answer to a field (106 atoms): 963 s on 16 vCPUs (AMD EPYC).", "a core hole of a slab in VASP, in PBEsol and then r²SCAN and then HSE06, 12 runs (106 atoms): 361 to 604 s each on 16 vCPUs (AMD EPYC, Intel Xeon)."]}